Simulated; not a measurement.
{"formula": "Ag2SnSb", "space_group": "C2/m", "property": "orbital make-up of the electronic states", "method": {"name": "r²SCAN, with Löwdin's projections of the states", "program": "our DFT code", "known_error": "In our tests on 61 crystals, our DFT code and VASP agreed within 0.05 eV on a centre and 1 point on a share nine times in ten, but another choice of orbitals often changes a share by 10 to 60% of itself, and typically moves a centre by 0.1 eV, or by 0.3 for an early metal's d and 0.7 for a metal's p."}, "notes": ["Our DFT code projects the states on free atoms' orbitals, made orthogonal by Löwdin's method, and our own script averages over energy, so counts and shares are approximate.", "A shell's centre is the mean energy of the middle 80% of its filled states, over all its element's atoms, and its marks are the means around their 10% and 90% points. Its count includes its share of the bonds, so a formally empty shell has one too.", "Energies are from the Fermi level, and states are counted down to −12 eV, or −17 for Sn 5s, Sn 5p, Sb 5s and Sb 5p. A shell may have gaps between its marks, so its centre is a mean and needn't be a level. Weight in a distant band can pull a mark far out, and the centre too.", "Densities of states are of both spins, and are converged to about 5%, except beside narrow peaks and in dips. Those at the Fermi level are averaged over about 0.1 eV, so beside a steep edge they take in its tail.", "The rest of the states lies in shells that aren't named, such as most elements' outer s, or in no orbital, as between the atoms. Most metals' empty p shells aren't projected on, so their neighbours' counts and shares take in part of that weight.", "These states are calculated without spin–orbit coupling, which would split Sb 5p and Sn 5p."], "structure": {"cell": {"a": 17.719, "b": 3.52, "c": 5.922, "beta": 98.48}, "sites": [["Ag", "4i", 0.0102, 0, 0.2534], ["Ag", "4i", 0.2549, 0, 0.6925], ["Sn", "4i", 0.3861, 0, 0.4419], ["Sb", "4i", 0.1397, 0, 0.0094]], "relaxed_in": "r²SCAN", "starting_structure": "a calculated one from the Alexandria database"}, "values": {"filled_shells": {"Ag 4d": {"electrons_per_atom": 9.8, "centre_eV": -5.07, "lower_mark_eV": -5.9, "upper_mark_eV": -4.0}, "Sn 5s": {"electrons_per_atom": 1.7, "centre_eV": -6.87, "lower_mark_eV": -9.9, "upper_mark_eV": -1.8}, "Sn 5p": {"electrons_per_atom": 2.6, "centre_eV": -3.37, "lower_mark_eV": -7.6, "upper_mark_eV": -0.6}, "Sb 5s": {"electrons_per_atom": 1.8, "centre_eV": -9.24, "lower_mark_eV": -11.1, "upper_mark_eV": -3.2}, "Sb 5p": {"electrons_per_atom": 3.5, "centre_eV": -3.09, "lower_mark_eV": -6.6, "upper_mark_eV": -0.6}}, "states_at_the_fermi_level_per_eV_per_atom": 0.31, "mean_states_per_eV_per_atom_in_ranges_from_the_fermi_level": {"−1.5 to 0 eV": 0.38, "−0.3 to 0 eV": 0.31, "0 to 0.3 eV": 0.33, "0 to 1.5 eV": 0.37}, "shares_at_the_fermi_level_percent": {"Sn 5p": 34, "Sb 5p": 33, "Ag 4d": 8, "Sn 5s": 6, "Sb 5s": 3, "the rest": 16}, "states_at_the_fermi_level_per_eV_per_atom_of_its_element": {"Ag 4d": 0.049, "Sn 5s": 0.072, "Sn 5p": 0.42, "Sb 5s": 0.041, "Sb 5p": 0.42}}, "ground_state": {"method": "r²SCAN", "program": "our DFT code", "energy_above_hull_meV_per_atom": 155, "magnetic_order": "none"}, "notes_on_the_results": {"notes": ["Within 1.5 eV of the Fermi level the density of states, per eV and atom and averaged over about 0.1 eV, is highest (0.44) at −0.65 eV. Within 1.5 eV of the Fermi level it is lowest (0.31) at the Fermi level.", "The remaining notes are on the crystal's structure and ground state.", "The crystal's relaxation began in space group P-1 with 8 atoms in the primitive cell, and ended within 0.03 Å of the higher symmetry of space group C2/m."]}, "run_times": {"this_property": ["Our DFT code, r²SCAN single point with density of states (8 atoms, 240 k-points, 1,672-point k-mesh for the density of states): 80 s on 16 vCPUs (Intel Xeon)."]}}